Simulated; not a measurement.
{"formula": "SrAl3CmO7", "space_group": "Cmm2", "property": "relaxed structure and formation energy", "method": {"name": "r²SCAN", "program": "dft", "known_error": "On compounds of Pa to Cm in our tests, with or without rVV10, it missed over 50 measured formation enthalpies by 0.07 to 0.08 eV per atom and 147 volumes by 2.2% on average."}, "notes": ["DFT took every step of the relaxation. No distortion of lower symmetry was looked for, except any that an order of spins or orbitals brings, so the crystal may be unstable against one.", "The values with spin–orbit coupling rest on a further run, with no atom moved and the spins started along c. All the others leave it out. With Pa to Cm we haven't tested the coupling's effect on the formation energy against measurement, and it can differ much between functionals and between programs.", "The hull is built from a list of measured and predicted phases of these elements, in the same method. Most of those were relaxed by a learned potential and then loosely by DFT, which in a few left the potential's cell as it was.", "In our tests the cohesive energies of Th to Cm missed by up to 1 eV per atom.", "The density takes Cm's mass number as 247.", "A label such as Al1 counts that element's sites, in the structure's order.", "Our list of phases has no other structure of this formula, so none was compared.", "Nearly all the compounds of Cm from which the hull is built are copies of like elements' compounds, so a missing competing phase is likelier than usual.", "Curium has no stable isotope, so this crystal is radioactive.", "The gap in r²SCAN is typically 20 to 30% too narrow, by our tests.", "With spin–orbit coupling a gap in r²SCAN is usually too narrow, so it needn't be nearer the real one than the gap without.", "r²SCAN can choose the wrong magnetic order, or give one to a crystal that really has none."], "values": {"formation_energy_eV_per_atom": -3.383, "energy_above_hull_meV_per_atom": 3, "cohesive_energy_eV_per_atom": 6.4, "band_gap_eV": 4.13, "gap_is_direct": false, "least_direct_gap_eV": 4.25, "density_g_per_cm3": 5.5, "volume_Å3_per_atom": 13.27, "magnetic_order": "antiferromagnetic", "kind_of_order_is_decided_in_this_method": true, "net_moment_μB_per_formula_unit": 0.0, "formation_energy_with_spin_orbit_eV_per_atom": -3.375, "band_gap_with_spin_orbit_eV": 3.55, "dimensions_of_bonding": 3, "is_polar": true, "nearest_neighbours_Å": {"Al–O": 1.73, "Cm–O": 2.33, "Sr–O": 2.55}, "neighbours": {"Sr": "8 O at 2.55 to 2.92 Å", "Al1, Al2 and Al3": "4 O at 1.73 to 1.78 Å [AlO₄ tetrahedron, angles 101 to 118°]", "Cm": "8 O (6 at 2.33 to 2.51 and 2 at 2.90 Å)", "O1": "2 Al at 1.73 Å (138° apart) and 2 Sr at 2.55 Å", "O2": "2 Al at 1.76 Å (127° apart) and 2 Cm at 2.45 Å", "O3": "1 Al at 1.73 Å, 1 Cm at 2.33 Å and 2 Sr at 2.68 Å", "O4": "1 Al at 1.74 Å, 2 Cm at 2.51 Å and 1 Sr at 2.57 Å", "O5": "2 Al at 1.75 and 1.76 Å (119° apart), 1 Sr at 2.55 Å and 1 Cm at 2.90 Å", "O6": "2 Al at 1.77 and 1.78 Å (116° apart), 1 Cm at 2.44 Å and 1 Sr at 2.92 Å"}, "shortest_distances_of_other_pairs_Å": {"Al–Al": 3.01, "Al–Cm": 3.15, "Sr–Al": 3.21, "Cm–Cm": 3.57, "Sr–Sr": 3.58}, "lowest_mixture_of_other_formulas": [{"formula": "SrAl2O4", "space_group": "P2_1", "share_of_atoms": 0.583, "formation_energy_eV_per_atom": -3.323, "structure_is_from": "the Materials Project"}, {"formula": "AlCmO3", "space_group": "Pnma", "share_of_atoms": 0.417, "formation_energy_eV_per_atom": -3.474, "structure_is_by_analogy": true}], "energy_above_that_mixture_meV_per_atom": 3}, "structure": {"cell": {"a": 11.061, "b": 11.122, "c": 5.176}, "sites": [["Sr", "4e", 0, 0.161, 0], ["Al", "4c", 0.25, 0.25, 0.4943], ["Al", "4d", 0.1461, 0, 0.5296], ["Al", "4e", 0, 0.3584, 0.4514], ["Cm", "4d", 0.3384, 0, 0.9776], ["O", "2a", 0, 0, 0.6494], ["O", "2b", 0, 0.5, 0.3007], ["O", "4d", 0.1547, 0, 0.1966], ["O", "4e", 0, 0.3695, 0.7868], ["O", "8f", 0.1259, 0.2911, 0.304], ["O", "8f", 0.2166, 0.1231, 0.6882]], "relaxed_in": "r²SCAN", "before_relaxation": {"source": "a guess, made by putting other elements into another crystal's structure, with its cell estimated from like compounds, by learned potentials and a fit to DFT's volumes", "space_group": "Cmm2", "cell": {"a": 11.056, "b": 11.087, "c": 5.185}, "sites": [["Sr", "4e", 0, 0.1617, 0], ["Al", "4c", 0.25, 0.25, 0.4919], ["Al", "4d", 0.145, 0, 0.5287], ["Al", "4e", 0, 0.3591, 0.4498], ["Cm", "4d", 0.3376, 0, 0.9768], ["O", "2a", 0, 0, 0.654], ["O", "2b", 0, 0.5, 0.2948], ["O", "4d", 0.153, 0, 0.1969], ["O", "4e", 0, 0.3701, 0.7836], ["O", "8f", 0.1262, 0.2926, 0.3015], ["O", "8f", 0.2163, 0.1234, 0.6856]]}}, "notes_on_the_results": {"notes": ["Through its 8 O, Sr shares a face with 1 Sr, edges with 3 Al and 4 Cm, and corners with 7 Al. Through its 4 O, Al1 shares corners with 4 Sr, 4 Al (Al–O–Al 116 to 119°) and 4 Cm. Through its 4 O, Al2 shares edges with 2 Sr and 1 Cm, and corners with 2 Sr, 3 Al (Al–O–Al 116 to 138°) and 1 Cm. Through its 4 O, Al3 shares edges with 1 Sr and 2 Cm, and corners with 1 Sr, 3 Al (Al–O–Al 119 to 127°) and 2 Cm. Through its 8 O, Cm shares a face with 1 Cm, edges with 4 Sr and 3 Al, and corners with 7 Al.", "The formation energy is relative to fcc Sr (ferromagnetic in r²SCAN, unlike the real metal; the moments lower that metal by about 8 meV per Sr atom), fcc Al, antiferromagnetic distorted double hcp Cm and O₂ molecules.", "The relaxed crystal is itself among the listed phases, one built by analogy with a form of SrNdAl₃O₇.", "The band gap is indirect, from the zone-boundary point k = (0, 1, 0.5) to Γ. The least direct gap lies at Γ. Here k is in the reciprocal axes of the conventional cell."]}, "run_times": {"relaxation_and_ground_state": ["r²SCAN single point, 5 runs (24 atoms, spin-polarised): from 62 s (24 k-points, light settings) to 1.8 min (24 k-points) on 4 vCPUs (Intel Xeon), summing to 6.1 min.", "r²SCAN single point, 12 runs (spin-polarised): from 21 s (48 atoms, 12 k-points, light settings) to 1.8 min (24 atoms, 128 k-points) on 16 vCPUs (Intel Xeon), summing to 9.4 min.", "r²SCAN relaxation (24 atoms, 24 k-points, spin-polarised, 7 steps): 64 s on 16 vCPUs (Intel Xeon).", "r²SCAN single point with band energies, 3 runs (24 atoms, spin-polarised): from 15 s (24 k-points, bands at 11 k-points) to 3.1 min (128 k-points, bands at 82 k-points) on 16 vCPUs, summing to 5.0 min.", "r²SCAN+SOC single point with band energies, 2 runs (24 atoms, 24 k-points): 2.3 min (bands at 11 k-points) and 9.2 min (with a search for the band edges over many further k-points) on 16 vCPUs (Intel Xeon).", "Together these used 7.6 vCPU-hours."]}}